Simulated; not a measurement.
{"reaction": "[Ge(OH)₄] + C₃H₄O₄ ⇌ [Ge(C₃H₃O₄)(OH)₃(H₂O)]", "what": "Exchange of hydroxide, oxide or water for C₃H₄O₄, to give Ge(IV) with 1 × malonate, at a net charge of 0", "ligand": {"name": "malonate", "as_a_neutral_molecule": "C₃H₄O₄", "SMILES_without_its_movable_protons,_and_with_its_donors_numbered": "[O-:1]C(=[O:2])CC([O-:3])=[O:4]"}, "about": "An equilibrium in water at 25 °C and infinite dilution, of the sort that decides what wet etches, cleans and polishes dissolve and keep in solution. A complex here has one central atom, and is given in its lowest form found, with whatever number of bound waters that has. Ions and ligands are crossed to fill series, so many of these species would really precipitate, polymerise or react further, or form too slowly to be seen, and none of that is considered.", "series": ["Exchange of hydroxide, oxide or water for C₃H₄O₄, to give M(IV) with 1 × malonate, at a net charge of 0", "Exchange of hydroxide, oxide or water for L, with a charge of 0, to give Ge(IV) with 1 × L, at a net charge of 0", "Exchange of hydroxide, oxide or water for C₃H₄O₄, to give Ge(IV) with n × malonate, at a net charge of 0", "Exchange of hydroxide, oxide or water for C₃H₄O₄, to give Ge(IV) with 1 × malonate, at a net charge of q"], "method": {"solvent": "There are two models of the water, both inside a continuum. The fuller one gives each solute 12 explicit outer waters, beyond any that are bound to its centre. The other has no outer waters. The continuum has no hydrogen bonds, and hydrates small or highly charged ions too weakly, so without outer waters a reaction that neutralises charge is often too favourable by many powers of ten.", "structures": "The learned potential OrbMol-v2, with a cheap continuum and corrections from DFT, searched the number of bound waters, the donors, the protons' places, the shape and the conformation. The lowest forms were then relaxed in B3LYP-D4 by PySCF, in C-PCM water with SMD's radii, with def2-SVP on H to F, def2-TZVP on heavier atoms (less the main groups' f functions), and diffuse functions on N, chalcogens and halogens. They were ranked by their free energy in ωB97M-V, the main method, less 8 kJ/mol for each bound water, which is our estimate of its gain from outer waters. The lowest was given outer waters, as were any close second and any likely form with one or two more bound waters, which may last only among outer ones. The lowest of those was then taken, by that method and the potential's vibrations, or by DFT's own where those were in doubt. It's used in every method. The model with no outer waters uses the form from which that cluster was begun, which needn't be its own lowest. Except under its clusters, a species is described below as it is with no outer waters.", "outer_waters": "The learned potential searched about 250 arrangements of the outer waters on that form, and B3LYP-D4 relaxed the whole of the likeliest cluster in which the solute keeps its protons and ligands. Its vibrations are from one-sided differences of DFT's forces, less the potential's estimate of their anharmonic error. A solute X has the chemical potential of X(H₂O)₁₂, less that of (H₂O)₁₂ at a twelfth of the liquid's concentration. One minimum so stands for the liquid's many arrangements. Bound waters may come off as it relaxes, which leaves more than 12 outer ones, and those further ones are subtracted at water's own chemical potential. The solute's conformation isn't searched again among the waters, so it may keep an inner hydrogen bond that they would really open. A free ligand, or an ion with only water's ligands, usually has the mean of two or three independent searches. Any CCSD(T) value with outer waters is ωB97M-V's, plus what CCSD(T) changes in the reaction without them, in which each proton is for this counted as H₃O⁺ less H₂O. There is none if a species has another form among the waters.", "free_energies": "All methods share the terms for nuclear motion: a rigid rotor with B3LYP-D4's unscaled harmonic vibrations, from differences of its forces, with Grimme's free-rotor entropy for modes under about 100 cm⁻¹. Small imaginary wavenumbers, which waters' nearly free turns often give, count as real. The terms include the spin's multiplicity and the symmetry number, which for a complex and its clusters is that of its donors on the nearest ideal polyhedron, halved if it's chiral and its ligand isn't. A linear complex has the whole molecule's, if that is larger. Other forms, conformers and orbital degeneracy aren't counted. Solutes are at 1 mol/L, and water is the pure liquid.", "open_forms": "Where one of the free ligand's lowest forms was closed by a hydrogen bond from an acidic OH, its open conformers were searched too, and the lowest was also given outer waters, unless it lay far higher.", "energies": "Final energies are single points by PySCF, in the def2-TZVPD basis with density fitting, in SMD's continuum of water at 25 °C, with SMD18's radii for Br and I and at least 2 Å for each metal. Elements past Kr have def2's scalar-relativistic core potentials, and there is no other relativity, no spin–orbit coupling and no counterpoise correction. The second continuum is C-PCM, with 1.2 times the van der Waals radii (1.32 Å for H, and at least 2.4 Å for metals) and no surface tensions. The values in a vacuum are on the same structures. There most ions with two or more negative charges don't bind their last electrons, which only the basis holds in. CCSD(T) is a composite estimate of its basis limit in a vacuum, with ωB97M-V's solvation energy added: Hartree–Fock in quadruple zeta, MP2's correlation extrapolated from triple and quadruple zeta (both by PySCF), and Psi4's DLPNO-CCSD(T) less its local MP2 in triple zeta, with its normal cut-offs, but for a tight one on pairs and looser ones on triples. The bases are jun-cc-pV(n+d)Z for H, B to F and Al to Cl, cc-pwCVnZ for the d block, and aug-cc-pwCVnZ less its highest diffuse shell for the heavier p block, with core potentials from Cu on. The d block's outer cores and the heavier p block's d shells are correlated, and other cores are frozen. On 14 small reactions of ours, the local approximation was 0.014 eV (0.6% of their mean size) from canonical CCSD(T) on average, and at most 0.04 eV (3%), and bound every complex a little too weakly.", "water": "With outer waters, a water molecule's chemical potential is the step from (H₂O)₁₂ to (H₂O)₁₃, by the means of about 16 searches of each. Without them, it's that of one molecule in the continuum, at 55.34 mol/L.", "properties": "Charges, spins and Wiberg's bond orders are of ωB97M-V's orbitals in SMD, in intrinsic atomic orbitals that are built on the free atoms' Hartree–Fock orbitals. The frontier levels are that calculation's too, where the lowest empty one is often a diffuse state, and the dipole is about the centre of mass.", "tests": "Of 464 species that were searched again with twice the starts, 13 came out over 14 kJ/mol lower with outer waters, which is 2.5 powers of ten in a constant, and 13 as much higher. The largest fall was 25 kJ/mol. Of 925 searches of outer waters on ions that had several, 1 ended over 25 kJ/mol above their middle one, or the lower of two. Such a stray is left out, but wouldn't be noticed in a complex with a ligand, which nearly always has only one. In 189 reactions with no outer waters, ωB97M-V/def2-QZVPPD was 2.9 kJ/mol from the main method on average (4.2% of their free energies' mean size). In 189 reactions with no outer waters, ωB97M-V by Psi4 was 0.9 kJ/mol from the main method on average (1.3% of their free energies' mean size).", "runs": "The runs below include those on rival forms, whose warnings needn't apply to the forms that are used."}, "results": [{"model": "with 12 outer waters", "equation": "[Ge(OH)₄] + C₃H₄O₄ ⇌ [Ge(C₃H₃O₄)(OH)₃(H₂O)]", "known_error": "We found too few measured constants of this sort to check it. As a rough guide, this is the check of our binding constants. Against 553 binding constants that were measured, or follow from measured constants, ωB97M-V's values with 12 outer waters were 2.5 powers of ten off on average (50% of their mean size), with a mean error of +1.8.", "scatter": "Independent searches of one solute's outer waters scatter by about 6 kJ/mol, which here is a standard deviation of about 1.3 in the value.", "log₁₀ K of exchange": {"ωB97M-V": -0.7, "PBE0-D3(BJ)": -2.2, "r²SCAN-D4": -0.5}, "agreement": "The 3 methods agree in sign, and span 1.7. They share the structures and the model of the water, whose errors aren't in that spread."}, {"model": "with no outer waters", "equation": "[Ge(OH)₄] + C₃H₄O₄ ⇌ [Ge(C₃H₃O₄)(OH)₃] + H₂O", "known_error": "We found too few measured constants of this sort to check it. As a rough guide, this is the check of our binding constants. Against 553 binding constants that were measured, or follow from measured constants, ωB97M-V's values with no outer waters were 9.3 powers of ten off on average (185% of their mean size), with a mean error of +9.3.", "log₁₀ K of exchange": {"ωB97M-V": -2.3, "PBE0-D3(BJ)": -2.6, "r²SCAN-D4": -2.5, "LC-ωPBE-D3(BJ)": -2.5, "CCSD(T)": -2.6}, "agreement": "The 5 methods agree in sign, and span 0.3, or 13% of ωB97M-V's value. They share the structures and the model of the water, whose errors aren't in that spread.", "in_another_continuum": {"ωB97M-V in C-PCM": -2.1}}], "free_energy's_parts_kJ_per_mol": {"ωB97M-V energy in a vacuum": -10.9, "ωB97M-V SMD solvation": 11.2, "B3LYP-D4 nuclear motion, with spin and symmetry": 13.0, "total with no outer waters": 13.4, "ωB97M-V change to the model with outer waters": -9.3, "total with 12 outer waters": 4.0}, "species": [{"species": "[Ge(OH)₄]", "spin": "singlet", "coordination_number": 4, "shape": "tetrahedral", "bonds_to_the_centre": [{"donor": "OH", "B3LYP-D4_lengths_Å": [1.774, 1.774, 1.774, 1.774], "ωB97M-V_bond_orders": [0.78, 0.78, 0.78, 0.78]}], "ωB97M-V_charges_e": {"Ge": 1.8, "OH, on average": -0.45}, "most_positive_proton": {"on": "O", "ωB97M-V_charge_e": 0.421, "B3LYP-D4_bond_length_Å": 0.971}, "ωB97M-V_levels_eV": {"highest filled": -11.522, "lowest empty": 0.445}, "ωB97M-V_dipole_D": 0.01, "ωB97M-V_SMD_solvation_energy_kJ_per_mol": -80.2, "CCSD_T1_diagnostic": 0.0129, "B3LYP-D4_zero_point_energy_kJ_per_mol": 140.5, "B3LYP-D4_symmetric_stretch_of_the_bonds_to_the_centre_cm⁻¹": 674, "symmetry_number": 12, "searched": {"relaxations by the learned potential": 264, "constitutions ranked by DFT": 5, "forms that DFT began to relax": 7}, "its_clusters_with_outer_waters": [{"hydrogen_bonds_given_to_the_outer_waters": 4, "hydrogen_bonds_taken_from_them": 3, "ωB97M-V_charge_on_them_e": 0.18, "B3LYP-D4_bonds_to_the_centre_Å": {"OH": [1.765, 1.769, 1.777, 1.778]}, "ωB97M-V_chemical_potential_less_that_with_no_outer_waters_kJ_per_mol": 5.1}, {"hydrogen_bonds_given_to_the_outer_waters": 4, "hydrogen_bonds_taken_from_them": 5, "ωB97M-V_charge_on_them_e": 0.08, "B3LYP-D4_bonds_to_the_centre_Å": {"OH": [1.765, 1.768, 1.78, 1.783]}, "ωB97M-V_chemical_potential_less_that_with_no_outer_waters_kJ_per_mol": 11.3}, {"hydrogen_bonds_given_to_the_outer_waters": 4, "hydrogen_bonds_taken_from_them": 5, "ωB97M-V_charge_on_them_e": 0.08, "B3LYP-D4_bonds_to_the_centre_Å": {"OH": [1.767, 1.77, 1.775, 1.782]}, "ωB97M-V_chemical_potential_less_that_with_no_outer_waters_kJ_per_mol": 9.2}]}, {"species": "C₃H₄O₄", "spin": "singlet", "the_ligands'_movable_protons_are_on": {"carboxyl O": 2}, "most_positive_proton": {"on": "O", "ωB97M-V_charge_e": 0.434, "B3LYP-D4_bond_length_Å": 0.977}, "ωB97M-V_most_negative_donor's_charge_e": -0.59, "ωB97M-V_levels_eV": {"highest filled": -10.992, "lowest empty": 0.852}, "ωB97M-V_dipole_D": 4.01, "ωB97M-V_SMD_solvation_energy_kJ_per_mol": -56.5, "CCSD_T1_diagnostic": 0.0157, "B3LYP-D4_zero_point_energy_kJ_per_mol": 200.4, "symmetry_number": 1, "searched": {"relaxations by the learned potential": 352, "constitutions ranked by DFT": 2, "forms that DFT began to relax": 8}, "other_forms": [{"form": "C₃H₄O₄", "spin": "singlet", "the_ligands'_movable_protons_are_on": {"carboxyl O": 2}, "conformation": "closed by a hydrogen bond from an acidic OH to another of its oxygens", "free_energy_above_it_with_no_outer_waters_kJ_per_mol": {"ωB97M-V": -3.6, "PBE0-D3(BJ)": -7.9, "r²SCAN-D4": -8.0, "LC-ωPBE-D3(BJ)": -5.3}}], "forms_compared_with_outer_waters": {"about": "Each is from its own search, and as DFT left it. Their free energies are by ωB97M-V and the learned potential's vibrations, and are unsure by about 10 kJ/mol. ", "forms": [{"form": "C₃H₄O₄", "spin": "singlet", "the_ligands'_movable_protons_are_on": {"carboxyl O": 2}, "free_energy_kJ_per_mol": 0}, {"form": "C₃H₄O₄", "spin": "singlet", "the_ligands'_movable_protons_are_on": {"carboxyl O": 2}, "conformation": "closed by a hydrogen bond from an acidic OH to another of its oxygens", "free_energy_kJ_per_mol": 7}]}, "its_clusters_with_outer_waters": [{"hydrogen_bonds_given_to_the_outer_waters": 2, "hydrogen_bonds_taken_from_them": 4, "ωB97M-V_charge_on_them_e": 0.11, "ωB97M-V_chemical_potential_less_that_with_no_outer_waters_kJ_per_mol": 4.6}, {"hydrogen_bonds_given_to_the_outer_waters": 2, "hydrogen_bonds_taken_from_them": 5, "ωB97M-V_charge_on_them_e": 0.05, "ωB97M-V_chemical_potential_less_that_with_no_outer_waters_kJ_per_mol": -3.6}, {"hydrogen_bonds_given_to_the_outer_waters": 2, "hydrogen_bonds_taken_from_them": 3, "ωB97M-V_charge_on_them_e": 0.13, "ωB97M-V_chemical_potential_less_that_with_no_outer_waters_kJ_per_mol": 4.9}]}, {"species": "[Ge(C₃H₃O₄)(OH)₃]", "spin": "singlet", "coordination_number": 4, "shape": "tetrahedral", "bonds_to_the_centre": [{"donor": "carboxyl O of C₃H₃O₄", "B3LYP-D4_lengths_Å": [1.833], "ωB97M-V_bond_orders": [0.6]}, {"donor": "OH", "B3LYP-D4_lengths_Å": [1.757, 1.766, 1.766], "ωB97M-V_bond_orders": [0.82, 0.8, 0.8]}], "ωB97M-V_charges_e": {"Ge": 1.81, "C₃H₃O₄": -0.51, "OH, on average": -0.43}, "the_ligands'_movable_protons_are_on": {"carboxyl O": 1}, "most_positive_proton": {"on": "O", "ωB97M-V_charge_e": 0.434, "B3LYP-D4_bond_length_Å": 0.977}, "ωB97M-V_levels_eV": {"highest filled": -11.036, "lowest empty": 0.509}, "ωB97M-V_dipole_D": 3.06, "ωB97M-V_SMD_solvation_energy_kJ_per_mol": -94.7, "CCSD_T1_diagnostic": 0.0149, "B3LYP-D4_zero_point_energy_kJ_per_mol": 279.3, "symmetry_number": 3, "searched": {"relaxations by the learned potential": 660, "constitutions ranked by DFT": 35, "forms that DFT began to relax": 15}, "other_forms": [{"form": "[Ge(C₃H₂O₄)(OH)₂(H₂O)]", "spin": "singlet", "shape": "trigonal bipyramidal", "donors": {"carboxyl O of C₃H₂O₄": 2, "OH": 2, "H₂O": 1}, "free_energy_above_it_with_no_outer_waters_kJ_per_mol": {"ωB97M-V": 13.1, "PBE0-D3(BJ)": 12.3, "r²SCAN-D4": 8.0, "LC-ωPBE-D3(BJ)": 13.9}}, {"form": "[Ge(C₃H₂O₄)(OH)₂(H₂O)₂]", "spin": "singlet", "shape": "octahedral", "donors": {"carboxyl O of C₃H₂O₄": 2, "H₂O": 2, "OH": 2}, "free_energy_above_it_with_no_outer_waters_kJ_per_mol": {"ωB97M-V": 23.3, "PBE0-D3(BJ)": 27.6, "r²SCAN-D4": 15.7, "LC-ωPBE-D3(BJ)": 29.2}}], "B3LYP-D4_harmonic_wavenumbers_cm⁻¹": "15 29 45 75 91 120 141 168 195 213 220 222 242 261 304 408 485 566 591 629 683 702 715 731 799 913 914 926 948 960 979 1158 1181 1268 1326 1380 1403 1728 1756 3081 3142 3691 3760 3764 3775", "B3LYP-D4_atoms_Å": "Ge 0.000 0.000 0.000; O -3.653 0.997 2.404; C -3.224 2.091 2.714; O -4.002 3.106 3.084; C -1.758 2.464 2.758; C -0.881 1.390 2.162; O -0.982 1.299 0.841; O -0.144 0.668 2.811; H -1.615 3.410 2.213; H -1.478 2.629 3.809; O -0.520 -1.607 0.514; O 1.729 0.333 0.135; O -0.522 0.286 -1.653; H -4.938 2.826 3.079; H -0.241 -1.822 1.421; H 2.086 0.125 1.016; H -0.082 -0.292 -2.298", "forms_compared_with_outer_waters": {"about": "Each is from its own search, and as DFT left it. Their free energies are by ωB97M-V and the learned potential's vibrations, and are unsure by about 10 kJ/mol. ", "forms": [{"form": "[Ge(C₃H₃O₄)(OH)₃(H₂O)]", "spin": "singlet", "shape": "trigonal bipyramidal", "donors": {"carboxyl O of C₃H₃O₄": 1, "OH": 3, "H₂O": 1}, "the_ligands'_movable_protons_are_on": {"carboxyl O": 1}, "free_energy_kJ_per_mol": 0}, {"form": "[Ge(C₃H₂O₄)(OH)₂(H₂O)]", "spin": "singlet", "shape": "trigonal bipyramidal", "donors": {"carboxyl O of C₃H₂O₄": 2, "OH": 2, "H₂O": 1}, "free_energy_kJ_per_mol": 15}, {"form": "[Ge(C₃H₃O₄)(OH)₃]", "spin": "singlet", "shape": "tetrahedral", "donors": {"carboxyl O of C₃H₃O₄": 1, "OH": 3}, "the_ligands'_movable_protons_are_on": {"carboxyl O": 1}, "free_energy_kJ_per_mol": 26}]}, "its_clusters_with_outer_waters": [{"its_form_in_this_cluster": {"form": "[Ge(C₃H₃O₄)(OH)₃(H₂O)]", "spin": "singlet", "shape": "trigonal bipyramidal", "donors": {"carboxyl O of C₃H₃O₄": 1, "OH": 3, "H₂O": 1}, "the_ligands'_movable_protons_are_on": {"carboxyl O": 1}}, "hydrogen_bonds_given_to_the_outer_waters": 3, "hydrogen_bonds_taken_from_them": 6, "ωB97M-V_charge_on_them_e": 0.07, "B3LYP-D4_bonds_to_the_centre_Å": {"carboxyl O of C₃H₃O₄": [1.961], "OH": [1.788, 1.791, 1.799], "H₂O": [1.951]}, "ωB97M-V_chemical_potential_less_that_with_no_outer_waters_kJ_per_mol": -7.9}], "the_first_cluster's_B3LYP-D4_atoms_Å": "Ge 0.000 0.000 0.000; O -3.078 0.010 2.322; C -3.144 1.058 2.973; O -4.164 1.366 3.725; C -2.049 2.105 2.978; C -0.779 1.595 2.328; O -0.876 1.408 1.047; O 0.236 1.358 2.992; H -2.431 2.973 2.415; H -1.864 2.426 4.011; O -1.370 -1.095 0.403; O 1.467 -0.063 1.020; O -0.145 1.120 -1.390; H -4.914 0.659 3.687; H -2.005 -0.644 1.006; H 1.297 0.490 1.820; H 0.273 0.766 -2.191; O 0.787 -1.360 -1.156; H 1.122 -2.220 -0.726; H 0.213 -1.678 -1.939; O -0.705 -4.955 0.346; H -0.790 -5.892 0.577; H -0.833 -4.440 1.186; O -0.577 -2.442 -3.066; H 0.075 -3.174 -3.174; H -1.292 -2.812 -2.498; O -0.876 -3.107 2.296; H -0.980 -2.402 1.617; H -1.689 -3.016 2.846; O -2.353 -3.217 -1.053; H -1.825 -3.950 -0.662; H -2.039 -2.423 -0.558; O 1.898 -2.534 2.295; H 1.809 -1.644 1.885; H 0.974 -2.772 2.518; O 1.559 -4.210 -3.042; H 1.779 -4.094 -2.097; H 1.428 -5.164 -3.152; O -4.720 -3.661 0.314; H -3.881 -3.528 -0.194; H -4.473 -4.232 1.057; O -6.066 -0.377 3.639; H -5.990 -0.757 2.724; H -6.935 0.053 3.674; O -5.411 -1.120 1.122; H -5.194 -2.050 0.868; H -4.552 -0.724 1.363; O -3.270 -2.554 3.590; H -3.987 -3.068 3.189; H -3.351 -1.667 3.187; O 1.641 -3.628 -0.208; H 1.908 -3.351 0.704; H 0.842 -4.190 -0.060; O 0.591 3.766 -0.855; H 0.348 2.839 -1.076; H 1.061 4.090 -1.637"}], "run_times": ["a search by a learned potential (OrbMol-v2, with a cheap continuum), with single points by B3LYP-D4 in C-PCM water in PySCF, 3 runs (3 to 12 atoms): 18 to 197 s each on 8 vCPUs (AMD EPYC, Intel Xeon).", "relaxation of the likeliest forms by B3LYP-D4 in C-PCM water, in PySCF, 5 runs (3 to 12 atoms): 17 to 182 s each on 4 vCPUs (AMD EPYC).", "a search by a learned potential (OrbMol-v2, with a cheap continuum), with single points and forces by B3LYP-D4 in C-PCM water in PySCF, 2 runs (11 to 15 atoms): 105 to 156 s each on 8 vCPUs (AMD EPYC).", "vibrations by B3LYP-D4 in C-PCM water, in PySCF, 4 runs (3 to 11 atoms): 5 to 209 s each on 4 vCPUs (AMD EPYC).", "def2-TZVPD single points in PySCF, in four functionals in SMD water, and in ωB97M-V also in C-PCM and a vacuum, 19 runs (3 to 23 atoms): 11 to 985 s each on 4 vCPUs (AMD EPYC, Intel Xeon).", "a search for forms with more bound waters by a learned potential (OrbMol-v2, with a cheap continuum), with single points by B3LYP-D4 in C-PCM water in PySCF, 2 runs (15 to 23 atoms): 37 to 86 s each on 8 vCPUs (Intel Xeon).", "a search of outer waters by a learned potential (OrbMol-v2, with a cheap continuum), 12 runs (45 to 56 atoms): 474 to 1,267 s each on 32 vCPUs (AMD EPYC, Intel Xeon).", "relaxation with outer waters by B3LYP-D4 in C-PCM water, in PySCF, 12 runs (45 to 56 atoms): 398 to 1,301 s each on 16 vCPUs (AMD EPYC, Intel Xeon).", "vibrations with outer waters by B3LYP-D4 in C-PCM water, in PySCF, 9 runs (45 to 56 atoms): 1,729 to 2,318 s each on 32 vCPUs (AMD EPYC, Intel Xeon).", "def2-TZVPD single points in PySCF, in three functionals in SMD water, 9 runs (45 to 47 atoms): 527 to 1,460 s each on 16 vCPUs (AMD EPYC, Intel Xeon).", "a search by a learned potential (OrbMol-v2, with a cheap continuum), with single points by B3LYP-D4 in C-PCM water in PySCF (20 atoms): 297 s on 16 vCPUs (AMD EPYC).", "relaxation of the likeliest forms by B3LYP-D4 in C-PCM water, in PySCF, 3 runs (20 to 23 atoms): 150 to 435 s each on 8 vCPUs (AMD EPYC).", "a search by a learned potential (OrbMol-v2, with a cheap continuum), with single points and forces by B3LYP-D4 in C-PCM water in PySCF, 2 runs (20 to 23 atoms): 276 to 517 s each on 16 vCPUs (AMD EPYC).", "vibrations by B3LYP-D4 in C-PCM water, in PySCF, 3 runs (17 to 20 atoms): 221 to 592 s each on 16 vCPUs (AMD EPYC).", "def2-TZVPD single points in PySCF, in three functionals in SMD water, 3 runs (53 to 56 atoms): 747 to 858 s each on 32 vCPUs (Intel Xeon)."]}